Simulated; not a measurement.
{"formula": "Ti4CN3", "space_group": "Pm-3m", "property": "surface energy and work function", "of": {"face": "(2 1 0)", "terminations": ["Ti2CN, with Ti2N2 at 0.95 Å beneath it as cut", "Ti2N2, with Ti2CN at 0.95 Å beneath it as cut"]}, "method": {"name": "r²SCAN on a slab", "program": "dft", "known_error": "In our r²SCAN tests, work functions were 0.2 eV too low on average and up to 0.7 (37 faces of 16 crystals), and five elements' mean surface energies within 21% of measurement; compounds' are untested."}, "notes": ["The surface stress is rough: in our test on one face of a metal, it went from 0.8 to 1.9 N/m with the mesh and the thickness.", "The cut breaks 49.4 Ti–Ti (3.01 Å), 22.2 Ti–N (2.13 Å) and 7.4 Ti–C (2.13 Å) bonds per nm², for the two new faces together.", "The slab's two sides differ, so its energy and stress are their means, and any pair of numbers is in the order of the terminations.", "The slab is bare and stoichiometric. A learned potential (PET-OMat) chose its cut and starting positions, from which r²SCAN relaxed it, with its middle held. A reconstruction may have been missed, and no other thickness was tried."], "values": {"mean_surface_energy_J_per_m2": 2.39, "work_function_eV": [3.27, 2.87], "mean_tensile_surface_stress_averaged_over_directions_N_per_m": 1.5, "outer_atoms_move_out_from_slab_middle_A": [{"Ti": -0.16, "N": -0.02, "C": 0.04}, {"Ti": -0.18, "N": -0.03}]}, "structure": {"cell": {"a": 4.254}, "sites": [["Ti", "1a", 0, 0, 0], ["Ti", "3c", 0, 0.5, 0.5], ["C", "1b", 0.5, 0.5, 0.5], ["N", "3d", 0.5, 0, 0]], "relaxed_in": "r²SCAN", "starting_structure": "an ordered model of a disordered alloy, made by putting other elements into a structure from the Materials Project or the Crystallography Open Database and relaxing it with the learned potential PET-OMat", "slab": {"atoms": 48, "thickness_A": 11.4, "surface_cell": {"a": 4.25, "b": 9.51, "gamma": 90.0}}}, "ground_state": {"method": "r²SCAN", "program": "dft", "energy_above_hull_meV_per_atom": 5, "magnetic_order": "none"}, "run_times": {"this_property": ["The learned potential PET-OMat, first guess at the structure, which DFT may not use (8 atoms): 9 s on 4 vCPUs (Intel Xeon).", "The learned potential PET-OMat, screening and relaxations of candidate slabs, 3 runs (at most 112 atoms): from 42 s (1 face) to 58 s (7 faces) on 16 vCPUs, summing to 2.4 min.", "r²SCAN relaxation in a fixed cell, 3 runs (cell with vacuum): from 14 s (24 atoms, 81 k-points, 5 steps) to 74 s (48 atoms, 36 k-points, 6 steps) on 16 vCPUs (AMD EPYC), summing to 2.0 min.", "r²SCAN single point, 3 runs (cell with vacuum): from 11 s (24 atoms, 169 k-points) to 54 s (48 atoms, 78 k-points) on 16 vCPUs (AMD EPYC), summing to 1.8 min.", "r²SCAN single point, 3 runs (8 atoms): from 14 s (2,704 k-points) to 36 s (2,730 k-points) on 4 vCPUs (AMD EPYC), summing to 86 s.", "Together these used 1.8 vCPU-hours.", "These runs were for 3 cuts of its faces together."]}}